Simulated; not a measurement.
{"formula": "Ba3CaSb2O6", "space_group": "P-3m1", "property": "Bader charges", "method": {"name": "r²SCAN, with Bader's analysis of the density", "program": "our DFT code", "known_error": "In our tests on over 100 crystals, our DFT code's and VASP's mean charges of an element differed by 0.01 e in the median, and by about 0.3 e at most, in perchlorates, where our DFT code's match a calculation with all the electrons."}, "notes": ["Sites are numbered by element in the order of the structure's list, and are given only where an element's atoms differ by 0.05 e or more.", "A Bader charge is not an oxidation state: in a salt it's usually smaller, and in an alloy it also counts how the atoms share the space.", "Our own script averages the atoms' charges, and gives any maximum of the density on a bond between two like atoms of a non-metal or metalloid to those atoms.", "Electrons between the atoms, as in an electride, count as an atom's unless the density has a maximum there.", "The values leave out spin–orbit coupling."], "values": {"mean_charges_e": {"Ba": 1.48, "Ca": 1.56, "Sb": 1.17, "O": -1.39}, "charges_of_unlike_sites_e": {"Ba1": 1.42, "Ba2": 1.52}, "mean_basin_volumes_Å3": {"Ba": 24.5, "Ca": 10.8, "Sb": 24.8, "O": 14.6}}, "structure": {"cell": {"a": 6.008, "c": 7.087}, "sites": [["Ba", "1a", 0, 0, 0], ["Ba", "2d", "1/3", "2/3", 0.3593], ["Ca", "1b", 0, 0, 0.5], ["Sb", "2d", "1/3", "2/3", 0.8558], ["O", "6i", 0.1772, 0.8228, 0.6903]], "relaxed_in": "r²SCAN", "starting_structure": "a calculated one from the Alexandria database"}, "ground_state": {"method": "r²SCAN", "program": "our DFT code", "energy_above_hull_meV_per_atom": 81, "magnetic_order": "none"}, "run_times": {"this_property": ["Our DFT code, r²SCAN single point with Bader charges (12 atoms, 448 k-points): 32 s on 4 vCPUs (Intel Xeon)."]}}